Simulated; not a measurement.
{"material": "amorphous Ti₀.₆Hf₀.₄O₂ on monolayer WSe₂", "family": "amorphous insulators on monolayer channels", "design": {"channel": "WSe2", "host": "Ti", "guest": "Hf", "share": 0.4, "nitrogen": 0}, "what": "one cell of amorphous Ti₀.₆Hf₀.₄O₂", "formula": "Hf14Ti21O70", "method": "Quenched from the melt with the learned potential PET-MAD, which also gave the vibrations, and relaxed with its cell in r²SCAN (our DFT code). The gap with vibrations is from one snapshot, so its difference from the gap at rest is noisy. A gap is at Γ. It passes over one filled level for every 20 anions, and up to as many empty ones that are spread over fewer than ten atoms. The optical permittivity is from r²SCAN in VASP.", "check_against_measurements": {"summary": "This method failed its check, against 20 barriers for holes by photoemission on MoS₂ and WS₂ of one or more layers. A change of insulator was 1.31 eV off (root mean square), where 0.5 was allowed and predicting no change gives 1.28. The values were 1.0 eV off, and the worst, one each of TiO₂ and ZnO, 2.5 eV. Three changes of channel on silica were 0.95 eV off, against 0.57. Six conduction edges by internal photoemission were from 0.4 eV too low to 1.4 eV too high. These figures are from before hydrogen was tethered to the anions in the melt. The channel's gap, which the barrier for electrons subtracts, is unchecked, as are the density, the permittivity and the bonds.", "properties": {}}, "caveats": ["By our own rule, a cell is partly crystallised if its cations' strongest Bragg peak is over half a perfect crystal's. Glassy ones have 0.15 to 0.4 of it, and some lie between.", "The hybrid's gaps of these glasses can miss those of real films by about 2 eV either way. Silica's is 9.9 eV against a measured 8.9 (Afanas'ev and Stesmans, 2000)."], "quench_ps": 13.8, "partly_crystallised": false, "density_g_cm3": 5.623, "optical_permittivity_zz": 4.345, "gap_ev": {"r2scan": 3.481, "hse06": 4.738, "dielectric_dependent_pbe0": 5.312, "dielectric_dependent_pbe0_with_vibrations": 4.877}, "cations": {"Hf": {"anions_around": 6.286, "median_bond_angstrom": 2.104}, "Ti": {"anions_around": 5.333, "median_bond_angstrom": 1.924}}, "largest_force_left_ev_angstrom": 0.037, "structure_from_learned_potential": {"lattice_angstrom": [[11.17, 0.0, 0.0], [0.0, 11.17, 0.0], [0.0, 0.0, 11.17]], "sites_fractional": [["Hf", 0.8575, 0.9815, 0.6904], ["O", 0.178, 0.4228, 0.9524], ["O", 0.928, 0.5011, 0.5339], ["Hf", 0.3754, 0.9609, 0.8128], ["O", 0.4553, 0.6163, 0.3634], ["O", 0.2407, 0.5894, 0.0962], ["O", 0.8625, 0.8587, 0.5134], ["O", 0.2904, 0.1237, 0.7728], ["O", 0.7691, 0.7127, 0.892], ["O", 0.6202, 0.8932, 0.9949], ["O", 0.7216, 0.8343, 0.2509], ["O", 0.7287, 0.4527, 0.7269], ["O", 0.3565, 0.9478, 0.9962], ["O", 0.8942, 0.3754, 0.1668], ["Ti", 0.2081, 0.9277, 0.0997], ["Hf", 0.7196, 0.7525, 0.0847], ["Ti", 0.4811, 0.8988, 0.1004], ["O", 0.7519, 0.6784, 0.4296], ["Hf", 0.7893, 0.2356, 0.1232], ["Ti", 0.8929, 0.6613, 0.5331], ["O", 0.4582, 0.2479, 0.631], ["Hf", 0.4042, 0.5912, 0.7497], ["Ti", 0.001, 0.079, 0.9279], ["O", 0.9083, 0.3227, 0.7062], ["O", 0.5797, 0.6646, 0.6695], ["O", 0.8274, 0.1549, 0.2821], ["O", 0.6607, 0.0166, 0.4247], ["Ti", 0.5219, 0.0872, 0.3495], ["O", 0.4085, 0.3103, 0.9911], ["O", 0.977, 0.505, 0.9063], ["O", 0.8651, 0.0818, 0.541], ["O", 0.967, 0.8444, 0.7376], ["Ti", 0.6685, 0.0312, 0.8974], ["Hf", 0.1352, 0.7448, 0.7233], ["O", 0.6962, 0.1209, 0.0192], ["Ti", 0.7221, 0.8541, 0.4052], ["O", 0.0539, 0.7185, 0.8921], ["O", 0.9424, 0.1268, 0.0817], ["O", 0.4424, 0.5002, 0.1061], ["Ti", 0.2966, 0.4066, 0.0711], ["Hf", 0.3865, 0.6536, 0.1981], ["O", 0.0702, 0.2148, 0.328], ["Hf", 0.5258, 0.3385, 0.5028], ["Ti", 0.7548, 0.2945, 0.8082], ["Ti", 0.7738, 0.1658, 0.4453], ["Ti", 0.7902, 0.3975, 0.5693], ["O", 0.2522, 0.3269, 0.1974], ["Ti", 0.8856, 0.4861, 0.0578], ["O", 0.2359, 0.6362, 0.3217], ["O", 0.4489, 0.7943, 0.7861], ["Ti", 0.1335, 0.5826, 0.9645], ["Ti", 0.016, 0.8637, 0.4407], ["Hf", 0.1635, 0.0641, 0.6511], ["Ti", 0.0061, 0.1005, 0.2414], ["O", 0.5349, 0.7354, 0.1309], ["O", 0.7577, 0.5786, 0.0911], ["O", 0.452, 0.971, 0.6427], ["O", 0.8598, 0.9734, 0.8882], ["O", 0.1166, 0.8032, 0.1519], ["O", 0.5663, 0.5559, 0.8812], ["O", 0.6926, 0.2602, 0.5734], ["O", 0.5164, 0.0182, 0.2021], ["O", 0.8124, 0.6605, 0.6675], ["O", 0.3772, 0.425, 0.7868], ["O", 0.9767, 0.9612, 0.3201], ["O", 0.6872, 0.915, 0.7255], ["O", 0.5139, 0.0799, 0.854], ["O", 0.1281, 0.9478, 0.5186], ["Ti", 0.6944, 0.6072, 0.7813], ["O", 0.6683, 0.4634, 0.4752], ["O", 0.7592, 0.1337, 0.7795], ["O", 0.016, 0.5795, 0.1135], ["O", 0.8337, 0.3305, 0.9456], ["O", 0.8833, 0.3, 0.467], ["O", 0.378, 0.3779, 0.4045], ["O", 0.1649, 0.2076, 0.5428], ["O", 0.1193, 0.4064, 0.7048], ["O", 0.1626, 0.4253, 0.4448], ["O", 0.0488, 0.7161, 0.5665], ["O", 0.2188, 0.8996, 0.7365], ["O", 0.6459, 0.3505, 0.1003], ["O", 0.5939, 0.2305, 0.3638], ["O", 0.3695, 0.1263, 0.3867], ["Hf", 0.5867, 0.6261, 0.4858], ["Ti", 0.9099, 0.805, 0.9022], ["O", 0.1657, 0.0484, 0.1885], ["O", 0.0136, 0.0758, 0.7392], ["O", 0.8838, 0.8166, 0.0599], ["O", 0.5763, 0.8112, 0.4892], ["Hf", 0.3011, 0.5417, 0.4652], ["O", 0.996, 0.7164, 0.3507], ["Ti", 0.5519, 0.852, 0.6584], ["Hf", 0.4248, 0.2529, 0.8016], ["Ti", 0.0286, 0.3648, 0.8301], ["Hf", 0.2443, 0.2565, 0.3652], ["O", 0.1099, 0.97, 0.965], ["O", 0.4583, 0.5081, 0.5717], ["O", 0.5961, 0.3121, 0.8583], ["O", 0.3427, 0.8323, 0.1816], ["Hf", 0.0444, 0.3467, 0.5528], ["O", 0.0671, 0.2244, 0.9009], ["O", 0.2476, 0.6374, 0.8429], ["Ti", 0.5478, 0.4138, 0.9981], ["Ti", 0.0932, 0.6688, 0.2313], ["O", 0.2789, 0.645, 0.6159]]}, "structure_after_r2scan": {"lattice_angstrom": [[11.125, 0.023, -0.123], [0.023, 11.421, -0.261], [-0.123, -0.261, 10.755]], "sites_fractional": [["Hf", 0.8614, 0.9758, 0.682], ["O", 0.18, 0.4319, 0.9634], ["O", 0.9398, 0.4939, 0.5102], ["Hf", 0.3726, 0.9519, 0.8218], ["O", 0.4597, 0.6052, 0.3607], ["O", 0.2275, 0.6735, 0.0894], ["O", 0.8677, 0.8565, 0.4962], ["O", 0.2894, 0.1123, 0.7794], ["O", 0.7763, 0.7231, 0.8722], ["O", 0.6229, 0.8941, 0.9913], ["O", 0.7067, 0.8478, 0.2381], ["O", 0.7348, 0.4561, 0.7468], ["O", 0.3537, 0.9431, 0.0119], ["O", 0.8858, 0.3931, 0.1731], ["Ti", 0.2172, 0.9434, 0.1424], ["Hf", 0.7195, 0.754, 0.0734], ["Ti", 0.4848, 0.8966, 0.1089], ["O", 0.7488, 0.6776, 0.3926], ["Hf", 0.769, 0.267, 0.1142], ["Ti", 0.9066, 0.6506, 0.4966], ["O", 0.4518, 0.2393, 0.6306], ["Hf", 0.4092, 0.5859, 0.7517], ["Ti", 0.0085, 0.0849, 0.9375], ["O", 0.9127, 0.3274, 0.7024], ["O", 0.5721, 0.663, 0.6672], ["O", 0.8077, 0.1785, 0.2799], ["O", 0.6613, 0.0112, 0.4379], ["Ti", 0.5267, 0.0796, 0.3596], ["O", 0.4109, 0.2849, 0.9968], ["O", 0.9824, 0.5075, 0.8942], ["O", 0.8664, 0.0903, 0.5432], ["O", 0.9656, 0.8386, 0.7311], ["Ti", 0.6728, 0.0273, 0.8997], ["Hf", 0.1417, 0.7378, 0.7197], ["O", 0.6952, 0.1261, 0.024], ["Ti", 0.7195, 0.8529, 0.4009], ["O", 0.0608, 0.7246, 0.893], ["O", 0.9369, 0.1508, 0.0837], ["O", 0.4076, 0.5022, 0.091], ["Ti", 0.2974, 0.3761, 0.0679], ["Hf", 0.3875, 0.6607, 0.1952], ["O", 0.0546, 0.2296, 0.3485], ["Hf", 0.5235, 0.336, 0.5123], ["Ti", 0.754, 0.2844, 0.792], ["Ti", 0.7639, 0.1803, 0.4637], ["Ti", 0.7973, 0.4286, 0.5797], ["O", 0.2394, 0.3113, 0.1968], ["Ti", 0.8913, 0.4896, 0.0499], ["O", 0.2344, 0.6172, 0.315], ["O", 0.4464, 0.7904, 0.7937], ["Ti", 0.1372, 0.5911, 0.9621], ["Ti", 0.0152, 0.8751, 0.3911], ["Hf", 0.1647, 0.0539, 0.6469], ["Ti", 0.9627, 0.1315, 0.2514], ["O", 0.5311, 0.7288, 0.1149], ["O", 0.7661, 0.585, 0.0703], ["O", 0.4438, 0.9566, 0.6431], ["O", 0.8673, 0.9747, 0.8937], ["O", 0.1216, 0.8423, 0.2395], ["O", 0.5695, 0.5684, 0.8824], ["O", 0.6954, 0.2761, 0.6032], ["O", 0.5233, 0.0273, 0.199], ["O", 0.784, 0.6162, 0.6156], ["O", 0.403, 0.4237, 0.8205], ["O", 0.9458, 0.9845, 0.3021], ["O", 0.6892, 0.9127, 0.7208], ["O", 0.5149, 0.0732, 0.8544], ["O", 0.115, 0.938, 0.5049], ["Ti", 0.6971, 0.6094, 0.7746], ["O", 0.6657, 0.4539, 0.4721], ["O", 0.7645, 0.1257, 0.7793], ["O", 0.0255, 0.5836, 0.1124], ["O", 0.8311, 0.3347, 0.9452], ["O", 0.8649, 0.308, 0.4669], ["O", 0.3819, 0.359, 0.3977], ["O", 0.1687, 0.1915, 0.5416], ["O", 0.1308, 0.3842, 0.6992], ["O", 0.1708, 0.4109, 0.4476], ["O", 0.0446, 0.6883, 0.573], ["O", 0.2172, 0.8942, 0.7348], ["O", 0.6288, 0.3768, 0.0919], ["O", 0.5993, 0.222, 0.3802], ["O", 0.3779, 0.1144, 0.4028], ["Hf", 0.6044, 0.6215, 0.4784], ["Ti", 0.9183, 0.8125, 0.9019], ["O", 0.2044, 0.0717, 0.23], ["O", 0.0187, 0.0657, 0.7426], ["O", 0.8883, 0.8101, 0.066], ["O", 0.5805, 0.8033, 0.4879], ["Hf", 0.3058, 0.525, 0.4595], ["O", 0.987, 0.706, 0.3456], ["Ti", 0.549, 0.8451, 0.6593], ["Hf", 0.4274, 0.2334, 0.8058], ["Ti", 0.0389, 0.3621, 0.8261], ["Hf", 0.246, 0.2319, 0.3603], ["O", 0.1096, 0.9812, 0.0047], ["O", 0.4543, 0.495, 0.582], ["O", 0.5996, 0.3051, 0.854], ["O", 0.3597, 0.8433, 0.2126], ["Hf", 0.0428, 0.329, 0.5329], ["O", 0.0733, 0.2254, 0.9059], ["O", 0.2474, 0.6264, 0.8363], ["Ti", 0.5311, 0.4263, 0.9713], ["Ti", 0.1055, 0.6783, 0.2283], ["O", 0.2829, 0.6402, 0.6101]]}, "run_times": ["r²SCAN and HSE06 on the channel in our DFT code, 2 runs (3 to 12 atoms): 24 to 45 s each on 16 vCPUs (AMD EPYC, Intel Xeon).", "melt, quench and vibrations of the glass with PET-MAD, 6 runs (105 atoms): 894 to 1,101 s each on 4 vCPUs (Intel Xeon).", "r²SCAN relaxation of the glass in our DFT code, 6 runs (105 atoms): 194 to 494 s each on 16 vCPUs (AMD EPYC).", "levels of the glass in our DFT code, once with HSE06 and twice with dielectric-dependent PBE0, 6 runs (105 atoms): 345 to 821 s each on 16 vCPUs (AMD EPYC, Intel Xeon).", "melt and quench of the film with PET-MAD, 16 runs (132 atoms): 2,167 to 2,782 s each on 4 vCPUs (AMD EPYC).", "relaxation of the sheet on the film with PET-MAD and D3, 16 runs (168 atoms): 325 to 737 s each on 4 vCPUs (AMD EPYC, Intel Xeon).", "r²SCAN+rVV10 relaxation of the stack in our DFT code, 16 runs (168 atoms): 107 to 567 s each on 16 vCPUs (AMD EPYC, Intel Xeon)."]}